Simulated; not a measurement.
{"formula": "CuMn7(PO4)12", "space_group": "P1", "property": "orbital make-up of the electronic states", "method": {"name": "r²SCAN+U (U = 3 eV on Cu and 1.7 eV on Mn), with Löwdin's projections of the states", "program": "our DFT code", "known_error": "In our tests on eleven compounds of Cr to Ni, VASP's U, which acts on other orbitals than our DFT code's, gave the d states 1 to 9 points more of the valence edge, in one made the lowest empty state another band's, and moved the d states' centre up by up to 0.4 eV and the anion's p down by up to 0.6 in the five where those were compared, while another choice of orbitals often changes a share by 10 to 60% of itself."}, "notes": ["Our DFT code projects the states on free atoms' orbitals, made orthogonal by Löwdin's method, and our own script averages over energy, so counts and shares are approximate.", "A shell's centre is the mean energy of the middle 80% of its filled states, over all its element's atoms, and its marks are the means around their 10% and 90% points. Its count includes its share of the bonds, so a formally empty shell has one too.", "What a shell has below the lowest energy that is counted, as in the 2s bands of N, O and F, is left out, so its count can be short.", "Energies are from the Fermi level, and states are counted down to −12 eV. A shell may have gaps between its marks, so its centre is a mean and needn't be a level. Weight in a distant band can pull a mark far out, and the centre too.", "The U lowers the filled states of the shell that it acts on and raises the empty ones, so these figures depend on its size.", "Densities of states are of both spins, and are converged to about 5%, except beside narrow peaks and in dips. Those at the Fermi level are averaged over about 0.1 eV, so beside a steep edge they take in its tail.", "The rest of the states lies in shells that aren't named, such as most elements' outer s, or in no orbital, as between the atoms. Most metals' empty p shells aren't projected on, so their neighbours' counts and shares take in part of that weight.", "The remaining notes are on the crystal's structure and ground state.", "r²SCAN+U can choose the wrong magnetic order, or give one to a crystal that really has none."], "caution": "The crystal's structure or ground state is in some doubt; see the notes after the results.", "structure": {"cell": {"a": 8.127, "b": 8.365, "c": 11.436, "alpha": 89.99, "beta": 91.07, "gamma": 90.28}, "sites": [["Cu", "1a", 0.0046, -0.0032, 0.0093], ["Mn", "1a", 0.0023, 0.4415, 0.7732], ["Mn", "1a", 0.0005, 0.9367, 0.5073], ["Mn", "1a", 0.0027, 0.4976, 0.2771], ["Mn", "1a", 0.4995, 0.44, 0.5046], ["Mn", "1a", 0.5025, 0.9973, 0.2715], ["Mn", "1a", 0.5046, 0.4984, 0.0056], ["Mn", "1a", 0.5047, 0.9377, 0.7727], ["P", "1a", 0.1476, 0.0805, 0.743], ["P", "1a", 0.1419, 0.3564, 0.0394], ["P", "1a", 0.215, 0.2168, 0.3977], ["P", "1a", 0.2865, 0.7188, 0.3797], ["P", "1a", 0.3587, 0.5846, 0.7409], ["P", "1a", 0.3649, 0.8507, 0.0318], ["P", "1a", 0.6415, 0.3535, 0.2458], ["P", "1a", 0.6465, 0.0838, 0.5381], ["P", "1a", 0.7142, 0.2207, 0.8975], ["P", "1a", 0.7883, 0.7179, 0.8809], ["P", "1a", 0.8577, 0.8495, 0.245], ["P", "1a", 0.8635, 0.5838, 0.535], ["O", "1a", 0.0225, 0.4518, 0.1135], ["O", "1a", 0.0346, 0.0211, 0.8411], ["O", "1a", 0.0626, 0.1362, 0.4468], ["O", "1a", 0.0782, 0.2445, 0.7103], ["O", "1a", 0.1146, 0.3927, 0.9113], ["O", "1a", 0.1323, 0.9688, 0.6389], ["O", "1a", 0.1393, 0.1759, 0.0626], ["O", "1a", 0.1587, 0.339, 0.306], ["O", "1a", 0.1835, 0.8406, 0.9926], ["O", "1a", 0.1819, 0.5392, 0.7044], ["O", "1a", 0.1859, 0.6409, 0.2788], ["O", "1a", 0.1853, 0.8407, 0.445], ["O", "1a", 0.3197, 0.0964, 0.3329], ["O", "1a", 0.3155, 0.2935, 0.4997], ["O", "1a", 0.3199, 0.4013, 0.0782], ["O", "1a", 0.3279, 0.087, 0.783], ["O", "1a", 0.3433, 0.5977, 0.4729], ["O", "1a", 0.3721, 0.7669, 0.7246], ["O", "1a", 0.3809, 0.9677, 0.1337], ["O", "1a", 0.3891, 0.5435, 0.869], ["O", "1a", 0.4225, 0.6847, 0.0739], ["O", "1a", 0.4386, 0.7973, 0.3279], ["O", "1a", 0.4773, 0.9045, 0.933], ["O", "1a", 0.4799, 0.4907, 0.6656], ["O", "1a", 0.5265, 0.4064, 0.3436], ["O", "1a", 0.5254, 0.9881, 0.6125], ["O", "1a", 0.5606, 0.2964, 0.9494], ["O", "1a", 0.5862, 0.1862, 0.2058], ["O", "1a", 0.6167, 0.0438, 0.4095], ["O", "1a", 0.6262, 0.4676, 0.1424], ["O", "1a", 0.6306, 0.2662, 0.5524], ["O", "1a", 0.6599, 0.0994, 0.8041], ["O", "1a", 0.6819, 0.585, 0.4946], ["O", "1a", 0.6825, 0.8944, 0.2042], ["O", "1a", 0.6898, 0.7992, 0.7808], ["O", "1a", 0.6899, 0.5909, 0.9447], ["O", "1a", 0.8145, 0.3459, 0.8338], ["O", "1a", 0.8125, 0.1422, 0.9984], ["O", "1a", 0.8228, 0.3516, 0.2864], ["O", "1a", 0.8232, 0.0423, 0.5749], ["O", "1a", 0.836, 0.8396, 0.976], ["O", "1a", 0.8706, 0.6682, 0.2241], ["O", "1a", 0.8802, 0.4661, 0.6366], ["O", "1a", 0.8792, 0.8832, 0.3749], ["O", "1a", 0.9184, 0.7495, 0.5781], ["O", "1a", 0.9416, 0.6427, 0.8296], ["O", "1a", 0.9779, 0.5333, 0.4361], ["O", "1a", 0.9844, 0.9447, 0.1762]], "relaxed_in": "r²SCAN+U (U = 3 eV on Cu and 1.7 eV on Mn)", "starting_structure": "a calculated one from the Alexandria database"}, "values": {"filled_shells": {"Cu 3d": {"electrons_per_atom": 8.9, "centre_eV": -4.86, "lower_mark_eV": -7.0, "upper_mark_eV": -2.2}, "Mn 3d": {"electrons_per_atom": 4.7, "centre_eV": -4.27, "lower_mark_eV": -6.8, "upper_mark_eV": -1.2}, "P 3p": {"electrons_per_atom": 1.0, "centre_eV": -5.13, "lower_mark_eV": -6.7, "upper_mark_eV": -2.1}, "O 2p": {"electrons_per_atom": 4.9, "centre_eV": -2.98, "lower_mark_eV": -6.8, "upper_mark_eV": -0.5}}, "states_at_the_fermi_level_per_eV_per_atom": 0.29, "mean_states_per_eV_per_atom_in_ranges_from_the_fermi_level": {"−1.5 to 0 eV": 0.73, "−0.3 to 0 eV": 0.56, "0 to 0.3 eV": 0.25, "0 to 1.5 eV": 0.069}, "shares_at_the_fermi_level_percent": {"O 2p": 95, "Mn 3d": 3, "the rest": 1}, "states_at_the_fermi_level_per_eV_per_atom_of_its_element": {"Cu 3d": 0.089, "Mn 3d": 0.087, "P 3p": 0.003, "O 2p": 0.39}}, "ground_state": {"method": "r²SCAN+U", "program": "our DFT code", "energy_above_hull_meV_per_atom": 116, "magnetic_order": "ferrimagnetic", "kind_of_order_is_decided_in_this_method": false}, "notes_on_the_results": {"notes": ["Within 1.5 eV of the Fermi level the density of states, per eV and atom and averaged over about 0.1 eV, is highest (0.95) at −0.35 eV. Unaveraged, it is under 0.002, as in a gap or a very light band, from about +0.28 to +1.12 eV.", "The remaining notes are on the crystal's structure and ground state.", "The magnetic order is undecided, since the lowest states are too close to rank with confidence.", "The electrons with a U may settle in several states, and this is the lowest that a search found in this cell.", "The ground state's Fermi level lies about 0.3 eV below a gap of about 0.9 eV, with 5 holes between them for every 68 atoms.", "The crystal comes out as a metal with its U, which suits insulators: a U favours moments, and an order of charges or orbitals that would open a gap can be missed."]}, "run_times": {"this_property": ["Our DFT code, r²SCAN+U single point with density of states (68 atoms, 75 k-points, 384-point k-mesh for the density of states, spin-polarised): 40 min on 16 vCPUs (AMD EPYC)."]}}